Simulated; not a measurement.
{"material": "amorphous La₀.₉Y₀.₁O₁.₅ on Si", "family": "amorphous insulators on silicon, germanium and other cubic channels", "design": {"channel": "Si", "host": "La", "guest": "Y", "share": 0.1, "nitrogen": 0}, "what": "one periodic stack of amorphous La₀.₉Y₀.₁O₁.₅ and Si(001), with two interfaces", "formula": "La36Y4O76Si88", "method": "A stack is periodic, with two abrupt interfaces on Si(001), and has no native oxide, interlayer, hydrogen or fixed charge. The insulator has just enough extra anions to take the electrons of the faces' cut bonds. The insulator was melted and quenched between the faces by the learned potential PET-MAD, with every mass set to 25 u, under restraints that keep the channel whole, its back bonds free of anions, the anions apart and the film unpolarised. Then r²SCAN relaxed it for up to about eight steps at one k-point, with the channel's inner planes held, and lined up the two sides by the potentials at their atoms. The insulator's edges are medians over 6 cells of the glass alone, which PET-MAD quenched and r²SCAN relaxed. They are from PBE0 with 1/ε∞ of exact exchange, in one snapshot of PET-MAD's zero-point and 300 K vibrations. The channel's edges are HSE06's at r²SCAN's lattice, with the valence edge raised as spin–orbit coupling raises r²SCAN's. The code is our DFT code, but for the channel's lattice and spin–orbit shift and the glass's ε∞, which are VASP's.", "check_against_measurements": {"summary": "This method failed its check, against internal photoemission from one group on 12 channels and photoemission from seven groups on silicon. Between channels, a change in the insulator's conduction edge over the channel's valence edge was 0.68 eV off (root mean square), where 0.5 was allowed and predicting no change gives 0.70. A change of insulator was 0.69 eV off for electrons, against 0.64, and 0.87 for holes, against 0.92. Without silica, both were about twice as far off as predicting no change. Against internal photoemission, the conduction edges of insulators other than silica lay 0.5 eV too low on silicon, on average, and 0.5 eV too high on germanium. Barriers for holes were 0.7 eV too high on average, and Al₂O₃'s and HfO₂'s on silicon 0.9 to 2.3 eV too high. Nine of the alloy channels weren't compared, SiGe among them. The channel's gap, which the barrier for electrons subtracts, is unchecked, as are the density, the permittivity and the bonds.", "properties": {}}, "caveats": ["The potential feels no long-range field, and it sets where the ions near the interface end up, and so the interface's dipole. Melting eight pairs again in r²SCAN moved their mean barriers by up to 0.7 eV, and the standard errors leave that out.", "A stack has a gap if r²SCAN gives it over 0.3 eV at its one k-point. The others are averaged in, and the mean is unsound if they are the majority.", "By our own rule, a cell is partly crystallised if its cations' strongest Bragg peak is over half a perfect crystal's. Glassy ones have 0.15 to 0.4 of it, and some lie between.", "The hybrid's gaps of these glasses can miss those of real films by about 2 eV either way. Silica's is 9.9 eV against a measured 8.9 (Afanas'ev and Stesmans, 2000)."], "against_photoemission": "This very pair wasn't compared. In the check's AlLaO₃ on Si, the insulator's conduction edge over the channel's valence edge is within 0.1 eV of one group's measured value, and the barrier for holes is 0.36 eV above what follows from that group's gap of the insulator. In the check's LaLuO₃ on Si, the insulator's conduction edge over the channel's valence edge is 0.12 eV below one group's measured value, and the barrier for holes is 0.21 eV above what follows from that group's gap of the insulator. In the check's LaScO₃ on Si, the insulator's conduction edge over the channel's valence edge is 0.18 eV below one group's measured value, and the barrier for holes is within 0.1 eV of what follows from that group's gap of the insulator. This design may miss by another amount.", "this_stack": {"electron_barrier_ev": 1.687, "hole_barrier_ev": 2.324, "r2scan_gap_at_one_k_point_ev": 1.205}, "mean_of_all_stacks": {"electron_barrier_ev": 1.747, "hole_barrier_ev": 2.261, "percent_with_a_gap": 100.0}, "partly_crystallised": false, "strongest_bragg_peak_of_the_cations": 0.374, "mean_atom_of_the_channel_faces": {"bonds_to_insulator_anions": 2.0, "bonds_to_insulator_cations": 0.0, "bonds_along_the_face": 0.0, "share_with_under_four_bonds": 0.0}, "largest_force_left_ev_angstrom": 0.125, "quench_ps": 13.8, "structure_from_learned_potential": {"lattice_angstrom": [[10.88, 0.0, 0.0], [0.0, 10.88, 0.0], [0.0, 0.0, 31.877]], "sites_fractional": [["Si", 0.0232, 0.0285, 0.4266], ["Si", 0.2328, 0.2307, 0.4285], ["Si", 0.9746, 0.4821, 0.4286], ["Si", 0.2722, 0.7785, 0.4245], ["Si", 0.4829, 0.9905, 0.4282], ["Si", 0.7796, 0.265, 0.4302], ["Si", 0.5267, 0.5256, 0.4253], ["Si", 0.7385, 0.7231, 0.424], ["Si", 0.125, 0.3767, 0.387], ["Si", 0.3756, 0.1284, 0.3848], ["Si", 0.1253, 0.8814, 0.3841], ["Si", 0.3776, 0.6285, 0.3842], ["Si", 0.6315, 0.3724, 0.3869], ["Si", 0.8818, 0.1316, 0.3839], ["Si", 0.6301, 0.8794, 0.3869], ["Si", 0.8761, 0.6181, 0.3818], ["Si", 0.0039, 0.2551, 0.3411], ["Si", 0.2523, 0.0027, 0.341], ["Si", 0.0016, 0.7509, 0.342], ["Si", 0.2501, 0.5009, 0.3428], ["Si", 0.5026, 0.2525, 0.3428], ["Si", 0.753, 0.0031, 0.3427], ["Si", 0.5039, 0.755, 0.342], ["Si", 0.7485, 0.4962, 0.3405], ["Si", 0.125, 0.125, 0.2986], ["Si", 0.375, 0.375, 0.2986], ["Si", 0.125, 0.625, 0.2986], ["Si", 0.375, 0.875, 0.2986], ["Si", 0.625, 0.125, 0.2986], ["Si", 0.875, 0.375, 0.2986], ["Si", 0.625, 0.625, 0.2986], ["Si", 0.875, 0.875, 0.2986], ["Si", 0.0, 0.0, 0.256], ["Si", 0.25, 0.25, 0.256], ["Si", 0.0, 0.5, 0.256], ["Si", 0.25, 0.75, 0.256], ["Si", 0.5, 0.0, 0.256], ["Si", 0.75, 0.25, 0.256], ["Si", 0.5, 0.5, 0.256], ["Si", 0.75, 0.75, 0.256], ["Si", 0.125, 0.375, 0.2133], ["Si", 0.375, 0.125, 0.2133], ["Si", 0.125, 0.875, 0.2133], ["Si", 0.375, 0.625, 0.2133], ["Si", 0.625, 0.375, 0.2133], ["Si", 0.875, 0.125, 0.2133], ["Si", 0.625, 0.875, 0.2133], ["Si", 0.875, 0.625, 0.2133], ["Si", 0.0, 0.25, 0.1706], ["Si", 0.25, 0.0, 0.1706], ["Si", 0.0, 0.75, 0.1706], ["Si", 0.25, 0.5, 0.1706], ["Si", 0.5, 0.25, 0.1706], ["Si", 0.75, 0.0, 0.1706], ["Si", 0.5, 0.75, 0.1706], ["Si", 0.75, 0.5, 0.1706], ["Si", 0.125, 0.125, 0.128], ["Si", 0.375, 0.375, 0.128], ["Si", 0.125, 0.625, 0.128], ["Si", 0.375, 0.875, 0.128], ["Si", 0.625, 0.125, 0.128], ["Si", 0.875, 0.375, 0.128], ["Si", 0.625, 0.625, 0.128], ["Si", 0.875, 0.875, 0.128], ["Si", 0.0009, 0.9971, 0.084], ["Si", 0.2525, 0.2516, 0.0846], ["Si", 0.0033, 0.4948, 0.0854], ["Si", 0.2511, 0.7519, 0.0852], ["Si", 0.4971, 0.0033, 0.0851], ["Si", 0.7572, 0.245, 0.0842], ["Si", 0.5032, 0.4939, 0.0857], ["Si", 0.7536, 0.7506, 0.085], ["Si", 0.1241, 0.3694, 0.0408], ["Si", 0.3794, 0.1323, 0.0405], ["Si", 0.1325, 0.8796, 0.0406], ["Si", 0.3784, 0.6226, 0.0449], ["Si", 0.6333, 0.3716, 0.0423], ["Si", 0.8816, 0.1212, 0.0386], ["Si", 0.6303, 0.8845, 0.0441], ["Si", 0.8889, 0.6278, 0.0435], ["Si", 0.0255, 0.2251, 0.995], ["Si", 0.241, 0.0244, 0.9977], ["Si", 0.0311, 0.7289, 0.9998], ["Si", 0.2326, 0.516, 0.0021], ["Si", 0.5328, 0.2251, 0.9971], ["Si", 0.7377, 0.0121, 0.9966], ["Si", 0.5245, 0.738, 0.0057], ["Si", 0.7455, 0.5224, 0.0037], ["O", 0.163, 0.4344, 0.5426], ["O", 0.5197, 0.5093, 0.6232], ["O", 0.8858, 0.4322, 0.623], ["O", 0.0241, 0.5468, 0.4715], ["O", 0.4987, 0.0025, 0.7746], ["O", 0.3749, 0.8985, 0.8735], ["La", 0.1811, 0.1975, 0.5424], ["La", 0.0009, 0.4964, 0.6932], ["O", 0.4994, 0.2854, 0.9517], ["La", 0.5879, 0.6367, 0.5669], ["O", 0.6769, 0.4514, 0.539], ["O", 0.9884, 0.766, 0.9535], ["La", 0.8787, 0.0739, 0.7167], ["O", 0.2442, 0.9866, 0.5474], ["O", 0.1394, 0.627, 0.9876], ["O", 0.6272, 0.1126, 0.9833], ["O", 0.2368, 0.6333, 0.87], ["La", 0.367, 0.0682, 0.8268], ["O", 0.9931, 0.2688, 0.6905], ["La", 0.5296, 0.1459, 0.7157], ["Y", 0.6416, 0.9528, 0.6291], ["O", 0.0926, 0.0025, 0.7045], ["O", 0.4103, 0.2574, 0.5532], ["La", 0.8632, 0.8213, 0.8974], ["Y", 0.8071, 0.3017, 0.7957], ["La", 0.742, 0.9546, 0.4967], ["O", 0.6056, 0.8098, 0.5229], ["Y", 0.2194, 0.6511, 0.7985], ["O", 0.8129, 0.7663, 0.4653], ["O", 0.6532, 0.8282, 0.873], ["La", 0.4358, 0.3044, 0.6212], ["O", 0.4268, 0.63, 0.7869], ["O", 0.3126, 0.966, 0.9585], ["O", 0.8669, 0.9012, 0.7573], ["O", 0.8823, 0.887, 0.544], ["O", 0.31, 0.2203, 0.7546], ["O", 0.2509, 0.4523, 0.8067], ["O", 0.3629, 0.6448, 0.5456], ["O", 0.9543, 0.1563, 0.7808], ["La", 0.1205, 0.2891, 0.7939], ["La", 0.5518, 0.3032, 0.5044], ["La", 0.2575, 0.5113, 0.4869], ["O", 0.0069, 0.6495, 0.5598], ["O", 0.0309, 0.7273, 0.8111], ["O", 0.155, 0.1112, 0.8351], ["La", 0.582, 0.6462, 0.8414], ["O", 0.7172, 0.7655, 0.624], ["La", 0.5959, 0.2882, 0.8779], ["O", 0.4936, 0.3793, 0.7065], ["O", 0.1306, 0.1202, 0.9804], ["O", 0.0689, 0.9161, 0.8851], ["O", 0.177, 0.6013, 0.7248], ["O", 0.8099, 0.5404, 0.7182], ["La", 0.6785, 0.4445, 0.6691], ["La", 0.1927, 0.1838, 0.6903], ["O", 0.6388, 0.2318, 0.6488], ["O", 0.8417, 0.0094, 0.6381], ["La", 0.3803, 0.5708, 0.6855], ["La", 0.9091, 0.4435, 0.9014], ["O", 0.9594, 0.9732, 0.4677], ["La", 0.4433, 0.4006, 0.7799], ["O", 0.2374, 0.8417, 0.7692], ["O", 0.1303, 0.1261, 0.4435], ["O", 0.4986, 0.4954, 0.8893], ["O", 0.4775, 0.746, 0.9571], ["O", 0.3818, 0.1217, 0.6602], ["O", 0.3796, 0.8796, 0.4384], ["La", 0.0076, 0.7741, 0.4984], ["O", 0.9696, 0.2749, 0.9513], ["La", 0.2196, 0.8042, 0.9127], ["O", 0.6702, 0.7555, 0.7842], ["La", 0.0475, 0.9408, 0.802], ["O", 0.1418, 0.1531, 0.6149], ["O", 0.4747, 0.9123, 0.5917], ["O", 0.9602, 0.7182, 0.6814], ["Y", 0.1441, 0.8002, 0.7028], ["O", 0.6411, 0.4206, 0.8132], ["O", 0.9543, 0.4325, 0.7817], ["La", 0.2871, 0.9536, 0.6201], ["O", 0.7265, 0.1987, 0.4719], ["O", 0.6398, 0.6353, 0.0002], ["O", 0.8755, 0.3763, 0.4458], ["O", 0.7078, 0.1686, 0.7569], ["O", 0.4697, 0.4751, 0.4693], ["La", 0.2013, 0.5913, 0.5914], ["O", 0.5695, 0.0837, 0.8639], ["La", 0.7507, 0.7542, 0.7047], ["La", 0.9083, 0.4513, 0.5439], ["O", 0.967, 0.2547, 0.5516], ["O", 0.2907, 0.4659, 0.9584], ["O", 0.7679, 0.9472, 0.9523], ["O", 0.8673, 0.9922, 0.8511], ["O", 0.6292, 0.6283, 0.4387], ["La", 0.2719, 0.4296, 0.8804], ["O", 0.0775, 0.3411, 0.87], ["O", 0.6187, 0.9431, 0.6953], ["O", 0.5703, 0.6468, 0.7011], ["O", 0.284, 0.2879, 0.4721], ["O", 0.7532, 0.4771, 0.9551], ["La", 0.4591, 0.8133, 0.7435], ["O", 0.8185, 0.2833, 0.8659], ["O", 0.4098, 0.2807, 0.8435], ["O", 0.2233, 0.7342, 0.4706], ["O", 0.5203, 0.0347, 0.4752], ["O", 0.1494, 0.785, 0.6247], ["La", 0.9242, 0.2103, 0.6198], ["La", 0.5029, 0.5057, 0.9573], ["La", 0.0036, 0.1304, 0.8879], ["O", 0.259, 0.4394, 0.6428], ["La", 0.6968, 0.9666, 0.809], ["O", 0.8184, 0.6097, 0.8641], ["La", 0.9332, 0.8132, 0.6106], ["La", 0.4011, 0.8679, 0.5202], ["O", 0.3381, 0.7949, 0.6827], ["La", 0.8663, 0.6258, 0.7926], ["La", 0.531, 0.9428, 0.9188]]}, "structure_after_r2scan": {"lattice_angstrom": [[10.88, 0.0, 0.0], [0.0, 10.88, 0.0], [0.0, 0.0, 31.877]], "sites_fractional": [["Si", 0.0186, 0.0308, 0.4253], ["Si", 0.2275, 0.2341, 0.4259], ["Si", 0.9738, 0.4839, 0.4275], ["Si", 0.2694, 0.7786, 0.4238], ["Si", 0.481, 0.9884, 0.4277], ["Si", 0.7731, 0.2713, 0.4304], ["Si", 0.5243, 0.5259, 0.4259], ["Si", 0.7372, 0.7237, 0.4248], ["Si", 0.1203, 0.3776, 0.385], ["Si", 0.3747, 0.1291, 0.3849], ["Si", 0.1227, 0.8823, 0.3837], ["Si", 0.3757, 0.6282, 0.3843], ["Si", 0.6283, 0.3757, 0.3862], ["Si", 0.8761, 0.1348, 0.3842], ["Si", 0.629, 0.879, 0.3867], ["Si", 0.8741, 0.6205, 0.3817], ["Si", 0.0007, 0.2534, 0.3404], ["Si", 0.2522, 0.0026, 0.3409], ["Si", 0.0008, 0.7508, 0.3416], ["Si", 0.2496, 0.5008, 0.3423], ["Si", 0.502, 0.2523, 0.3425], ["Si", 0.7521, 0.0028, 0.3426], ["Si", 0.5032, 0.754, 0.3419], ["Si", 0.7484, 0.4969, 0.3403], ["Si", 0.125, 0.125, 0.2986], ["Si", 0.375, 0.375, 0.2986], ["Si", 0.125, 0.625, 0.2986], ["Si", 0.375, 0.875, 0.2986], ["Si", 0.625, 0.125, 0.2986], ["Si", 0.875, 0.375, 0.2986], ["Si", 0.625, 0.625, 0.2986], ["Si", 0.875, 0.875, 0.2986], ["Si", 0.0, 0.0, 0.256], ["Si", 0.25, 0.25, 0.256], ["Si", 0.0, 0.5, 0.256], ["Si", 0.25, 0.75, 0.256], ["Si", 0.5, 0.0, 0.256], ["Si", 0.75, 0.25, 0.256], ["Si", 0.5, 0.5, 0.256], ["Si", 0.75, 0.75, 0.256], ["Si", 0.125, 0.375, 0.2133], ["Si", 0.375, 0.125, 0.2133], ["Si", 0.125, 0.875, 0.2133], ["Si", 0.375, 0.625, 0.2133], ["Si", 0.625, 0.375, 0.2133], ["Si", 0.875, 0.125, 0.2133], ["Si", 0.625, 0.875, 0.2133], ["Si", 0.875, 0.625, 0.2133], ["Si", 0.0, 0.25, 0.1706], ["Si", 0.25, 0.0, 0.1706], ["Si", 0.0, 0.75, 0.1706], ["Si", 0.25, 0.5, 0.1706], ["Si", 0.5, 0.25, 0.1706], ["Si", 0.75, 0.0, 0.1706], ["Si", 0.5, 0.75, 0.1706], ["Si", 0.75, 0.5, 0.1706], ["Si", 0.125, 0.125, 0.128], ["Si", 0.375, 0.375, 0.128], ["Si", 0.125, 0.625, 0.128], ["Si", 0.375, 0.875, 0.128], ["Si", 0.625, 0.125, 0.128], ["Si", 0.875, 0.375, 0.128], ["Si", 0.625, 0.625, 0.128], ["Si", 0.875, 0.875, 0.128], ["Si", 0.999, 0.9972, 0.0838], ["Si", 0.2508, 0.2523, 0.0846], ["Si", 0.0027, 0.4938, 0.0864], ["Si", 0.2468, 0.7545, 0.0846], ["Si", 0.4974, 0.0026, 0.0849], ["Si", 0.7554, 0.2453, 0.0843], ["Si", 0.5033, 0.4931, 0.0862], ["Si", 0.7519, 0.7504, 0.0851], ["Si", 0.1198, 0.3697, 0.0409], ["Si", 0.3741, 0.1287, 0.041], ["Si", 0.1221, 0.8769, 0.0384], ["Si", 0.3768, 0.6222, 0.0467], ["Si", 0.6296, 0.3691, 0.042], ["Si", 0.8764, 0.1194, 0.0391], ["Si", 0.6295, 0.8831, 0.0431], ["Si", 0.8823, 0.6205, 0.045], ["Si", 0.0161, 0.2259, 0.9956], ["Si", 0.2331, 0.0252, 0.9974], ["Si", 0.017, 0.718, 0.9995], ["Si", 0.2306, 0.519, 0.0043], ["Si", 0.5261, 0.2219, 0.9979], ["Si", 0.7346, 0.0115, 0.9947], ["Si", 0.5212, 0.7338, 0.0069], ["Si", 0.7413, 0.5188, 0.0026], ["O", 0.1596, 0.4393, 0.5441], ["O", 0.4715, 0.4754, 0.6251], ["O", 0.8931, 0.417, 0.6137], ["O", 0.0279, 0.5486, 0.4696], ["O", 0.463, 0.9787, 0.7767], ["O", 0.3555, 0.8801, 0.8752], ["La", 0.1706, 0.1874, 0.5318], ["La", 0.9732, 0.477, 0.6817], ["O", 0.4896, 0.283, 0.953], ["La", 0.5675, 0.6343, 0.5738], ["O", 0.6685, 0.4589, 0.5431], ["O", 0.9598, 0.7272, 0.9534], ["La", 0.8327, 0.0639, 0.7109], ["O", 0.2128, 0.9704, 0.5417], ["O", 0.1423, 0.6342, 0.9896], ["O", 0.6201, 0.1095, 0.9833], ["O", 0.1997, 0.627, 0.8734], ["La", 0.3341, 0.0522, 0.8295], ["O", 0.9624, 0.2495, 0.6827], ["La", 0.4872, 0.124, 0.7184], ["Y", 0.6084, 0.9721, 0.6297], ["O", 0.0522, 0.9784, 0.7072], ["O", 0.3923, 0.2485, 0.5532], ["La", 0.8521, 0.7997, 0.8937], ["Y", 0.7748, 0.2873, 0.7938], ["La", 0.7338, 0.9511, 0.4977], ["O", 0.5974, 0.8109, 0.5293], ["Y", 0.1834, 0.6437, 0.8017], ["O", 0.8107, 0.7671, 0.4663], ["O", 0.6346, 0.8174, 0.8726], ["La", 0.3656, 0.2819, 0.622], ["O", 0.3904, 0.616, 0.7856], ["O", 0.3061, 0.9685, 0.958], ["O", 0.8292, 0.891, 0.7534], ["O", 0.8803, 0.8974, 0.5436], ["O", 0.2743, 0.2004, 0.7627], ["O", 0.2183, 0.4457, 0.8111], ["O", 0.3506, 0.6537, 0.5483], ["O", 0.9373, 0.1595, 0.7699], ["La", 0.0876, 0.2809, 0.8042], ["La", 0.5504, 0.3117, 0.511], ["La", 0.254, 0.5157, 0.4892], ["O", 0.9931, 0.6543, 0.558], ["O", 0.9955, 0.7288, 0.815], ["O", 0.1156, 0.0862, 0.8366], ["La", 0.5608, 0.6376, 0.841], ["O", 0.6829, 0.7619, 0.6244], ["La", 0.5681, 0.2726, 0.878], ["O", 0.4513, 0.3521, 0.7106], ["O", 0.1248, 0.1242, 0.9814], ["O", 0.0435, 0.9112, 0.9017], ["O", 0.1244, 0.5858, 0.7298], ["O", 0.7853, 0.4942, 0.7182], ["La", 0.6264, 0.4148, 0.6743], ["La", 0.1493, 0.159, 0.7037], ["O", 0.58, 0.1857, 0.6506], ["O", 0.8151, 0.0102, 0.6342], ["La", 0.3366, 0.5447, 0.6915], ["La", 0.8824, 0.4285, 0.8927], ["O", 0.9528, 0.9769, 0.4663], ["La", 0.4064, 0.3852, 0.7848], ["O", 0.2068, 0.8265, 0.7675], ["O", 0.1271, 0.1278, 0.4423], ["O", 0.4749, 0.4873, 0.8885], ["O", 0.4684, 0.7416, 0.9589], ["O", 0.3249, 0.0987, 0.6691], ["O", 0.3766, 0.8794, 0.4372], ["La", 0.0123, 0.7875, 0.4998], ["O", 0.9493, 0.2686, 0.9533], ["La", 0.2041, 0.7947, 0.918], ["O", 0.6372, 0.7386, 0.7817], ["La", 0.0136, 0.9375, 0.7933], ["O", 0.1495, 0.1608, 0.6073], ["O", 0.4423, 0.9313, 0.5925], ["O", 0.92, 0.6991, 0.6788], ["Y", 0.1067, 0.7781, 0.701], ["O", 0.6054, 0.3913, 0.8133], ["O", 0.9175, 0.4247, 0.8042], ["La", 0.2477, 0.9562, 0.6168], ["O", 0.7159, 0.2105, 0.4724], ["O", 0.6381, 0.6343, 0.0001], ["O", 0.8731, 0.3801, 0.4452], ["O", 0.6755, 0.1482, 0.7564], ["O", 0.4682, 0.4733, 0.4696], ["La", 0.1837, 0.5984, 0.5931], ["O", 0.5425, 0.0705, 0.8626], ["La", 0.7121, 0.7358, 0.7011], ["La", 0.9059, 0.4515, 0.5403], ["O", 0.9669, 0.2503, 0.543], ["O", 0.2879, 0.4677, 0.9609], ["O", 0.7682, 0.9538, 0.9494], ["O", 0.8543, 0.9712, 0.847], ["O", 0.6278, 0.6284, 0.4389], ["La", 0.2491, 0.426, 0.8859], ["O", 0.062, 0.3224, 0.8769], ["O", 0.5909, 0.9293, 0.6948], ["O", 0.5429, 0.6104, 0.6989], ["O", 0.2734, 0.2952, 0.4695], ["O", 0.7464, 0.4772, 0.9536], ["La", 0.4225, 0.7941, 0.7437], ["O", 0.7895, 0.2583, 0.8636], ["O", 0.3713, 0.2656, 0.8486], ["O", 0.2222, 0.7353, 0.4701], ["O", 0.5193, 0.0275, 0.475], ["O", 0.1099, 0.7917, 0.6267], ["La", 0.9326, 0.1985, 0.6115], ["La", 0.5003, 0.5041, 0.9558], ["La", 0.9734, 0.1057, 0.8937], ["O", 0.1979, 0.4479, 0.6471], ["La", 0.6693, 0.9502, 0.8078], ["O", 0.7806, 0.6002, 0.8589], ["La", 0.8973, 0.8065, 0.6088], ["La", 0.3936, 0.8696, 0.5211], ["O", 0.3005, 0.7536, 0.6824], ["La", 0.846, 0.6145, 0.7877], ["La", 0.5167, 0.9327, 0.9185]]}, "definitions": "The barrier for holes is the channel's valence edge less the insulator's, and that for electrons is the insulator's conduction edge less the channel's. By our own rule, the glass's valence edge passes over one filled level for every 20 anions, which in oxides usually puts it 0.2 to 0.7 eV under the highest, and with nitrogen can put it further. Its conduction edge passes over up to as many empty levels that are spread over fewer than ten atoms.", "run_times": ["r²SCAN and HSE06 on the channel's crystal in our DFT code (8 atoms): 26 s on 16 vCPUs (Intel Xeon).", "melt, quench and vibrations of the glass with PET-MAD, 6 runs (95 atoms): 1,788 to 1,852 s each on 4 vCPUs (AMD EPYC).", "r²SCAN relaxation of the glass in our DFT code, 6 runs (95 atoms): 297 to 774 s each on 16 vCPUs (AMD EPYC, Intel Xeon).", "levels of the glass in our DFT code, once with HSE06 and twice with dielectric-dependent PBE0, 6 runs (95 atoms): 332 to 578 s each on 16 vCPUs (AMD EPYC, Intel Xeon).", "melt and quench of the insulator on the channel with PET-MAD, 10 runs (204 atoms): 980 to 2,037 s each on 16 vCPUs (AMD EPYC).", "r²SCAN relaxation of the stack in our DFT code, 10 runs (204 atoms): 153 to 421 s each on 16 vCPUs (AMD EPYC, Intel Xeon)."]}